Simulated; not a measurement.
{"material": "amorphous SiO₂/largely crystalline HfO₂ with an oxide layer of Ca", "family": "dipole layers between amorphous silica and largely crystalline hafnia", "design": {"dopant": "Ca", "codopant": null, "share": 50}, "added_cations_1e14_per_cm2": {"Ca": 7.26}, "method": "Learned potentials made this structure. NEP89 quenched the two films, and PET-MAD relaxed them, and then, with every mass set to 25 u, melted the middle of the stack at 5000 K, held it at 3200 K for 4.5 ps, cooled it to 1400 K in 9 ps and then to 100 K, and relaxed it. r²SCAN at 500 eV (PAW, Γ point, dipole correction) then relaxed it for up to 12 steps, towards 0.12 eV/Å. Atoms tagged 0 stayed where the potentials put them, and those tagged 2 moved as one body. The undoped stacks' and crystalline oxides' values were calculated beforehand in the DFT code, with the same PAW files. A threshold shift is the vacuum step of a blank, which is the same stack with a layer of HfO₂, less this stack's.", "check_against_measurements": "This method missed its check: for six elements, differences between mean shifts were 0.32 V off, where 0.25 was allowed and predicting no change gives 0.44. That supports a large change's direction, and not its size. The other quantities are unchecked. No measured shift was compared for Ca.", "limits": "There is no silicon channel, gate metal or fixed charge, and the layer was put at the interface by hand. The potentials have no explicit long-range electrostatics. PET-MAD's energies favour large dipoles more than r²SCAN's do, so it probably exaggerates differences between layers. The slab's free faces can set its gap. The melt's height is fixed by an assumed volume for each oxide, which the added thickness mostly repeats.", "note": "This is one small glass. Its step scatters from glass to glass by 0.6 to 1.2 V, depending on the layer, so only the mean of many is a prediction. A state's shares are as the DFT code divides it among the atoms, and another division would give other shares.", "zero_of_the_shifts": "The blank only adds HfO₂ to HfO₂, which should shift nothing, yet its vacuum step lies 0.26 ± 0.05 V from that of the stack with no layer, for an unknown cause. So the zero of these shifts is unsure by about that much, and those from the blank were mostly more negative than the measured ones.", "threshold_shift_of_all_cells_V": {"mean": -0.842, "standard_error": 0.079, "cells": 128, "mean_from_the_stack_with_no_layer": -0.578}, "r2SCAN": {"vacuum_step_hafnia_less_silica_eV": -0.14, "slab_gap_eV": 4.142, "highest_filled_state_shares": {"O": 0.95, "Si": 0.0, "Hf": 0.05, "Ca": 0.0}, "lowest_empty_state_shares": {"O": 0.66, "Si": 0.12, "Hf": 0.07, "Ca": 0.16}, "threshold_shift_V": -1.155, "largest_force_left_eV_per_angstrom": 0.105, "dopants": {"Ca": {"effective_coordination_number": 4.99, "oxygen_bond_angstrom": 2.35, "share_of_its_oxygens_on_Si": 0.5, "share_of_its_oxygens_on_Hf": 0.69}}, "Si_O_Si_bridges": 42, "oxygens_on_one_Si": 12, "O_O_bonds": 0}, "structure_from_the_learned_potentials": {"cell_angstrom": [10.5, 10.5, 29.0], "elements": "O O Si O O O O Si O O O Si O O O Si O Si Si O O O O O O O Si O Si Si O O O Si O O Si O Si O Si O O O O Si O O Si O Si O O O O Si O O Si O O Si Si O O Si Si O Si Si O O O O Hf O O O O O O O O O Hf Hf O Hf Hf O O Hf O Hf O O O Hf O Hf Hf O O O O O O Hf Hf O O O Hf Hf O O Hf O Hf O O Hf O O O Hf O O O O Hf Hf O Hf O O O Hf O O O O Hf Hf O Ca O Ca Ca Ca O O Ca O Ca O O Ca Ca O", "tags": "1000100110000110010010110010011010101111100110011111001110000100111100112212111222122212111221121121212122212211121212112222122111122211211121211111111111111111", "positions_angstrom": [[6.443, 9.329, 10.117], [10.329, 9.98, 5.716], [3.38, 1.358, 6.419], [6.757, 5.049, 8.612], [0.719, 9.341, 10.254], [6.169, 8.656, 5.915], [4.841, 9.188, 8.098], [3.875, 9.116, 12.351], [6.358, 4.77, 11.142], [3.032, 5.545, 5.49], [8.821, 7.913, 5.792], [7.364, 7.682, 6.459], [7.902, 3.769, 6.644], [8.12, 7.372, 10.657], [2.906, 2.649, 10.537], [0.332, 0.782, 6.534], [10.494, 8.426, 7.824], [4.005, 2.178, 9.438], [10.331, 9.633, 8.913], [9.469, 2.91, 8.64], [9.024, 4.417, 10.794], [4.723, 3.605, 9.24], [8.111, 5.551, 12.808], [4.829, 0.835, 9.978], [10.488, 4.592, 6.935], [1.016, 7.548, 5.525], [10.119, 3.625, 9.945], [3.54, 8.05, 6.153], [9.413, 3.357, 7.079], [5.828, 7.609, 14.003], [1.86, 2.775, 13.139], [0.295, 0.471, 8.137], [0.303, 2.591, 11.043], [10.304, 8.426, 6.194], [7.199, 7.99, 13.084], [1.853, 0.997, 6.098], [1.066, 9.796, 11.786], [7.197, 5.831, 17.447], [2.069, 3.715, 14.51], [7.748, 2.939, 12.723], [1.806, 2.222, 11.608], [9.912, 2.078, 6.212], [6.963, 6.157, 6.155], [6.995, 2.577, 10.066], [0.8, 4.626, 9.412], [3.625, 4.202, 6.257], [1.872, 6.428, 7.656], [2.194, 8.844, 12.576], [7.703, 8.474, 9.525], [3.943, 9.001, 10.692], [6.25, 3.94, 9.724], [1.95, 0.641, 11.677], [3.558, 1.579, 8.026], [3.666, 2.724, 5.567], [0.528, 4.136, 14.936], [4.929, 9.713, 9.637], [4.662, 10.395, 12.926], [4.324, 0.111, 5.952], [2.386, 6.914, 6.172], [5.187, 4.408, 6.624], [7.48, 7.823, 8.058], [8.294, 7.063, 12.243], [4.714, 9.126, 6.496], [2.556, 3.998, 7.48], [10.263, 10.17, 12.651], [0.082, 4.73, 16.412], [7.75, 4.253, 11.829], [2.708, 2.859, 15.774], [6.7, 4.818, 7.001], [1.29, 4.928, 7.892], [9.674, 7.58, 12.898], [8.799, 9.663, 9.407], [6.331, 5.774, 23.445], [1.081, 8.528, 21.685], [2.92, 3.241, 17.966], [1.072, 5.801, 21.493], [4.419, 4.611, 17.693], [0.663, 7.297, 18.317], [8.374, 8.029, 18.427], [4.585, 8.53, 21.673], [4.583, 0.555, 21.488], [6.331, 0.524, 23.441], [7.066, 2.17, 16.037], [2.828, 5.776, 23.439], [9.834, 9.648, 21.982], [8.079, 1.811, 23.078], [2.708, 4.305, 19.745], [8.08, 7.06, 23.075], [1.125, 0.226, 19.348], [1.074, 9.606, 17.672], [9.282, 3.856, 16.81], [4.581, 1.813, 23.072], [4.58, 3.279, 21.682], [4.666, 0.068, 18.868], [6.386, 4.674, 19.814], [9.831, 8.213, 23.51], [1.466, 1.801, 18.25], [8.995, 9.168, 14.098], [6.329, 8.216, 23.497], [4.72, 6.003, 19.274], [4.58, 7.065, 23.066], [4.465, 1.978, 18.465], [6.328, 2.965, 23.506], [6.336, 9.956, 17.577], [1.077, 3.276, 21.682], [9.828, 5.771, 23.445], [8.087, 8.525, 21.685], [9.939, 8.342, 17.035], [9.826, 4.395, 21.975], [9.827, 2.963, 23.503], [6.24, 7.262, 19.522], [4.664, 7.331, 17.57], [7.89, 6.11, 19.354], [2.827, 4.396, 21.975], [9.869, 9.928, 19.879], [2.834, 8.215, 23.496], [2.687, 8.198, 17.741], [9.834, 0.523, 23.454], [8.837, 1.812, 16.715], [2.904, 6.914, 19.394], [2.828, 2.964, 23.502], [2.834, 9.648, 21.971], [8.086, 0.549, 21.497], [4.582, 5.8, 21.49], [3.64, 9.977, 17.245], [1.079, 1.812, 23.074], [2.835, 0.524, 23.439], [5.975, 6.141, 14.624], [10.226, 1.456, 15.346], [9.055, 10.303, 17.255], [8.035, 10.358, 19.083], [6.331, 4.396, 21.976], [8.077, 3.272, 21.682], [1.078, 7.062, 23.074], [8.05, 1.771, 18.661], [10.113, 6.25, 16.068], [8.078, 5.799, 21.493], [1.143, 5.719, 19.379], [6.269, 9.959, 19.953], [5.714, 8.604, 15.27], [1.076, 0.553, 21.493], [2.885, 9.836, 19.772], [6.337, 9.648, 21.971], [6.587, 7.974, 17.169], [1.292, 4.641, 17.519], [4.086, 5.861, 15.803], [7.815, 0.221, 13.779], [6.361, 3.289, 18.017], [9.585, 1.826, 13.325], [6.593, 1.066, 11.76], [8.212, 8.088, 15.743], [9.746, 5.104, 19.731], [1.244, 7.049, 14.23], [2.763, 5.1, 14.176], [7.973, 5.43, 15.358], [0.158, 8.998, 15.201], [2.43, 7.396, 16.03], [1.611, 0.51, 15.985], [5.942, 0.332, 15.202], [4.522, 7.768, 13.03]]}, "structure_after_r2SCAN": {"cell_angstrom": [10.5, 10.5, 29.0], "elements": "O O Si O O O O Si O O O Si O O O Si O Si Si O O O O O O O Si O Si Si O O O Si O O Si O Si O Si O O O O Si O O Si O Si O O O O Si O O Si O O Si Si O O Si Si O Si Si O O O O Hf O O O O O O O O O Hf Hf O Hf Hf O O Hf O Hf O O O Hf O Hf Hf O O O O O O Hf Hf O O O Hf Hf O O Hf O Hf O O Hf O O O Hf O O O O Hf Hf O Hf O O O Hf O O O O Hf Hf O Ca O Ca Ca Ca O O Ca O Ca O O Ca Ca O", "tags": "1000100110000110010010110010011010101111100110011111001110000100111100112212111222122212111221121121212122212211121212112222122111122211211121211111111111111111", "positions_angstrom": [[6.426, 9.348, 10.108], [10.329, 9.98, 5.716], [3.38, 1.358, 6.419], [6.757, 5.049, 8.612], [0.702, 9.27, 10.221], [6.169, 8.656, 5.915], [4.841, 9.188, 8.098], [3.799, 9.164, 12.261], [6.333, 4.832, 11.117], [3.032, 5.545, 5.49], [8.821, 7.913, 5.792], [7.364, 7.682, 6.459], [7.902, 3.769, 6.644], [8.124, 7.365, 10.545], [2.868, 2.701, 10.46], [0.332, 0.782, 6.534], [10.494, 8.426, 7.824], [4.0, 2.189, 9.428], [10.331, 9.633, 8.913], [9.469, 2.91, 8.64], [9.006, 4.459, 10.764], [4.723, 3.605, 9.24], [8.136, 5.642, 12.74], [4.837, 0.864, 9.966], [10.488, 4.592, 6.935], [1.016, 7.548, 5.525], [10.098, 3.658, 9.928], [3.54, 8.05, 6.153], [9.413, 3.357, 7.079], [5.776, 7.661, 13.805], [1.858, 2.726, 13.037], [0.295, 0.471, 8.137], [0.264, 2.6, 10.995], [10.304, 8.426, 6.194], [7.142, 8.063, 12.897], [1.853, 0.997, 6.098], [1.026, 9.835, 11.713], [7.084, 5.93, 17.197], [2.017, 3.776, 14.32], [7.689, 3.054, 12.723], [1.779, 2.219, 11.509], [9.912, 2.078, 6.212], [6.963, 6.157, 6.155], [6.995, 2.616, 10.07], [0.789, 4.651, 9.408], [3.625, 4.202, 6.257], [1.872, 6.428, 7.656], [2.135, 8.906, 12.528], [7.688, 8.518, 9.495], [3.87, 9.046, 10.608], [6.235, 3.964, 9.728], [1.944, 0.641, 11.478], [3.558, 1.579, 8.026], [3.666, 2.724, 5.567], [0.465, 4.189, 14.692], [4.92, 9.742, 9.622], [4.558, 10.45, 12.848], [4.324, 0.111, 5.952], [2.386, 6.914, 6.172], [5.187, 4.408, 6.624], [7.48, 7.823, 8.058], [8.28, 7.136, 12.135], [4.714, 9.126, 6.496], [2.556, 3.998, 7.48], [10.223, 10.295, 12.517], [-0.009, 4.814, 16.148], [7.727, 4.337, 11.802], [2.657, 2.949, 15.587], [6.7, 4.818, 7.001], [1.29, 4.928, 7.892], [9.646, 7.716, 12.734], [8.786, 9.703, 9.369], [6.201, 5.888, 23.161], [0.951, 8.642, 21.401], [2.819, 3.334, 17.728], [0.943, 5.914, 21.209], [4.307, 4.715, 17.439], [0.557, 7.389, 18.051], [8.273, 8.124, 18.2], [4.455, 8.643, 21.389], [4.454, 0.668, 21.204], [6.202, 0.637, 23.157], [6.954, 2.271, 15.802], [2.699, 5.889, 23.155], [9.704, 9.761, 21.698], [7.949, 1.924, 22.794], [2.588, 4.404, 19.483], [7.95, 7.173, 22.791], [1.003, 0.331, 19.079], [0.982, 9.705, 17.421], [9.191, 3.946, 16.555], [4.451, 1.926, 22.788], [4.45, 3.392, 21.398], [4.544, 0.174, 18.604], [6.267, 4.789, 19.541], [9.701, 8.326, 23.226], [1.356, 1.911, 18.007], [8.917, 9.278, 13.947], [6.199, 8.329, 23.213], [4.606, 6.105, 19.012], [4.451, 7.178, 22.782], [4.37, 2.079, 18.198], [6.199, 3.078, 23.222], [6.236, 10.054, 17.317], [0.947, 3.389, 21.398], [9.698, 5.884, 23.161], [7.957, 8.638, 21.401], [9.836, 8.448, 16.82], [9.696, 4.508, 21.691], [9.698, 3.076, 23.219], [6.124, 7.376, 19.234], [4.55, 7.425, 17.312], [7.791, 6.212, 19.1], [2.698, 4.51, 21.691], [9.752, 10.031, 19.599], [2.704, 8.328, 23.212], [2.588, 8.288, 17.477], [9.704, 0.636, 23.17], [8.722, 1.909, 16.485], [2.784, 7.005, 19.12], [2.698, 3.078, 23.218], [2.704, 9.761, 21.687], [7.956, 0.662, 21.213], [4.452, 5.913, 21.206], [3.548, 10.084, 16.948], [0.949, 1.925, 22.79], [2.705, 0.637, 23.155], [5.913, 6.184, 14.384], [10.149, 1.538, 15.16], [8.942, 10.407, 17.017], [7.913, 10.476, 18.838], [6.201, 4.51, 21.692], [7.947, 3.385, 21.398], [0.948, 7.175, 22.79], [7.942, 1.891, 18.416], [10.026, 6.323, 15.781], [7.948, 5.913, 21.209], [1.031, 5.812, 19.106], [6.139, 10.074, 19.676], [5.628, 8.65, 15.062], [0.946, 0.666, 21.209], [2.768, 9.944, 19.485], [6.208, 9.761, 21.687], [6.482, 8.056, 16.964], [1.197, 4.739, 17.252], [4.006, 5.948, 15.548], [7.722, 0.312, 13.613], [6.245, 3.394, 17.76], [9.544, 1.923, 13.164], [6.51, 1.161, 11.789], [8.127, 8.182, 15.531], [9.629, 5.2, 19.447], [1.127, 7.08, 14.029], [2.696, 5.15, 13.926], [7.867, 5.457, 15.171], [0.087, 9.102, 15.006], [2.337, 7.46, 15.783], [1.547, 0.584, 15.735], [5.784, 0.392, 15.1], [4.466, 7.794, 12.846]]}, "run_times": ["melt and quench of 2 cells with the learned potential PET-MAD, 64 runs (160 atoms): 2,224 to 5,007 s each on 4 vCPUs (AMD EPYC, Intel Xeon).", "r²SCAN relaxation, 128 runs (160 atoms): 94 to 841 s each on 16 vCPUs (AMD EPYC, Intel Xeon).", "HSE06 single point, 4 runs (160 atoms): 440 to 697 s each on 16 vCPUs (AMD EPYC, Intel Xeon)."]}